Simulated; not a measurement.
{"formula": "Ca2RuZn2", "space_group": "Immm", "property": "Mössbauer parameters", "of": {"nucleus": "99Ru"}, "method": {"name": "r²SCAN", "program": "dft", "known_error": "In our tests its isomer shifts missed 11 measured ones by 0.06 mm/s on average, of a range of 1.9."}, "notes": ["The parameters are for atoms at rest. Velocities are for the γ ray of 89.4 keV. The coupling is eQVzz, for the excited level's tabulated quadrupole moment Q of +231 mb (Stone, IAEA, INDC(NDS)-0833, 2021).", "The isomer shift is against Ru metal, from the density at the nucleus by a straight line that is fitted to the measured shifts of 11 sites. Four of those are complex ions, which we calculated in salts of our own choice. We haven't compared this nucleus's calculated couplings with measured ones."], "values": {"sites": {"Ru": {"isomer_shift_mm_per_s": -0.31, "quadrupole_coupling_mm_per_s": 0.45, "Vzz_1e21_V_per_m2": 5.83, "asymmetry": 0.27, "Vzz_axis": "along c"}}}, "structure": {"cell": {"a": 4.175, "b": 5.704, "c": 9.051}, "sites": [["Ca", "4i", 0, 0, 0.3021], ["Ru", "2b", 0, 0.5, 0.5], ["Zn", "4g", 0, 0.2409, 0]], "relaxed_in": "r²SCAN", "starting_structure": "a calculated one from the Alexandria database"}, "ground_state": {"method": "r²SCAN", "program": "dft", "energy_above_hull_meV_per_atom": 69, "magnetic_order": "none"}, "notes_on_the_results": {"notes": ["By Löwdin's projections, Ru's d orbitals hold 7.97 electrons, and dxy + dx²−y² − (dxz + dyz)/2 − dz² is −0.05, with z along the axis of Vzz. These counts move charge from anions to cations, so they compare only between sites with like neighbours, and to about 0.03 electron. A positive imbalance makes Vzz more positive, but uneven p orbitals, which aren't counted, often outweigh it."]}, "run_times": {"this_property": ["r²SCAN single point with electric field gradients (5 atoms, 3,645 k-points): 15 s on 16 vCPUs (AMD EPYC).", "r²SCAN single point with electric field gradients (5 atoms, 1,944 k-points): 30 s on 4 vCPUs (AMD EPYC).", "r²SCAN single point (5 atoms, 864 k-points): 21 s on 4 vCPUs (AMD EPYC).", "Together these used 7.4 vCPU-minutes."]}}